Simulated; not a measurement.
{"formula": "Si2CN4", "space_group": "Aea2", "property": "a dopant's or impurity's charge states, levels and formation energy", "of": {"defect": "Bi on C's site"}, "series": ["Guests on C's site in Si2CN4 (Aea2)", "Bi on C's site in different crystals"], "results": {"r²SCAN": {"method": {"name": "r²SCAN supercell at one k-point, searched from several starting structures in PBEsol, corrected for its size, and set against HSE06's band edges, with the energies of the states that are stable or nearly so from a larger supercell of 168 atoms", "program": "VASP 6.6.1 for the supercells and the alignment of the band edges, and our DFT code for the host's permittivities, gap in HSE06 and competing phases, with our own scripts for the search, the relaxations and the size correction", "known_error": "As it's run here, 16 levels of single donors were 0.12 eV from measured ones on average, or 39% of their mean depth. It gave no value for 4 more, which may be the harder ones. The tests of the method as it's run here weren't blind: the calculation, and our rules for which values count, were refined after results on those cases had been seen, though nothing was fitted to them. With earlier builds and no larger supercell, a blind test missed our pass mark on 20 donors, whose depths were 0.15 eV from measured ones on average (75% of the mean depth). Localised holes have come out as much as 0.8 eV too deep, which for Zn in Ga₂O₃ was 108% of the measured depth. Formation energies were checked only for 8 interstitial 3d metals in Si, and were 0.43 eV (16%) from measured ones on average, and mostly too low.", "formation_energies": "They are VASP's, all lowered by 0.08 eV, which is our DFT code's difference from it on single points at a charge of −1, each with its own elements. That is because VASP's PAW files here are lighter."}, "values": {"host_band_gap_in_HSE06_eV": 5.77, "stable_charges": [0, -1, -2, -3], "further_charges_may_be_stable": true, "transition_levels": [{"charges": "0/-1", "rests_on": "the carrier's orbital in the distorted cell without it, which avoids self-interaction", "above_valence_band_eV": 2.55, "below_conduction_band_eV": 3.22, "kind": "hole localised at the defect"}, {"charges": "-1/-2", "above_valence_band_eV": 4.63, "below_conduction_band_eV": 1.14}, {"charges": "-2/-3", "above_valence_band_eV": 5.14, "below_conduction_band_eV": 0.63}], "formation_energy_with_fermi_level_at_valence_band_top_eV": {"0": 4.16, "-1": 6.71, "-2": 11.35, "-3": 16.49}, "formation_energy_with_fermi_level_in_mid_gap_eV": 3.83, "growth_for_these_energies": {"chemical_potentials_from_elements_at_0_K_eV": {"Bi": 0.0, "C": 0.0}, "in_equilibrium_with": ["the phases into which the crystal would decompose, in its place", "elemental Bi", "elemental C"]}, "unpaired_electrons": {"0": 1, "-1": 0, "-2": 1, "-3": 0}, "capture_of_a_carrier": {"charge_before": 0, "captures": "electron", "zero_phonon_line_eV": 3.22, "relaxation_energy_eV": 0.6, "mean_phonon_energy_meV": 90, "huang_rhys_factor": 6.7, "classical_barrier_to_nonradiative_capture_eV": 2.87, "emission_peak_if_radiative_eV": 2.62, "emission_width_at_300_K_eV": 0.56}}, "bader_charges": {"method": "Bader's partition of r²SCAN's density in our DFT code, on VASP's structures and spins, in units of e. They are usually much smaller than formal charges.", "by_the_cell's_charge": {"+1": {"guest": 1.66, "atom_that_it_replaces": 1.94, "nearest_neighbours": [{"element": "N", "count": 2, "mean_charge": -1.34, "in_the_perfect_crystal": -1.81}]}, "−1": {"guest": 1.36, "atom_that_it_replaces": 1.94, "nearest_neighbours": [{"element": "N", "count": 2, "mean_charge": -1.81, "in_the_perfect_crystal": -1.81}]}, "−2": {"guest": 0.94, "atom_that_it_replaces": 1.94, "nearest_neighbours": [{"element": "N", "count": 2, "mean_charge": -1.97, "in_the_perfect_crystal": -1.81}]}, "−3": {"guest": 1.14, "atom_that_it_replaces": 1.94, "nearest_neighbours": [{"element": "C", "count": 1, "mean_charge": 1.13, "in_the_perfect_crystal": 1.94}, {"element": "N", "count": 2, "mean_charge": -1.99, "in_the_perfect_crystal": -1.81}]}}}, "second_code": {"method": "Our DFT code repeated the stable states in r²SCAN as single points on VASP's structures and spins, with its own PAW files and its own energies of the elements. It then searched each for a lower electronic state, with the spin free and the atoms held. The structures, the band edges, any change in a larger supercell and any hydrogen-like estimate are taken from the first calculation, so those aren't checked. For a localised carrier only the closed shell at its structure was repeated, since its energy is taken from that.", "levels_above_valence_band": {"(0/−1)": {"VASP_eV": 2.55, "dft_eV": 2.52, "difference_as_percent_of_the_gap": -0.6}, "(−1/−2)": {"VASP_eV": 4.63, "dft_eV": 4.69, "difference_as_percent_of_the_gap": 0.9}, "(−2/−3)": {"VASP_eV": 5.14, "dft_eV": 5.14, "difference_as_percent_of_the_gap": 0.0}}, "formation_energy_from_the_elements_in_mid_gap": {"VASP_eV": 3.91, "dft_eV": 3.83, "difference_as_percent": -2.1}, "search_by_charge": {"+1": "It found no state more than 0.05 eV lower.", "−1": "It found no state more than 0.05 eV lower.", "−2": "It found no state more than 0.05 eV lower.", "−3": "It found no state more than 0.05 eV lower."}}, "g0w0": {"method": "Our DFT code ran G₀W₀ from r²SCAN, without spin–orbit coupling, on the host's own cell, with a k-mesh of 3×3×3, and on the defect's closed shells, with the supercell's 84 sites and one k-point. A closed shell's quasiparticle gives the level with the atoms held, and our own code corrects that for the cell's size, taking its charge as a point. VASP's energy of the relaxation that follows is added where an electron leaves, and subtracted where one arrives. A level that takes several electrons at once is the mean of its steps. These levels weren't converged in the cell's size or checked against measurements, and a d or f level can depend strongly on the functional from which G₀W₀ starts.", "host's_gap_eV": 7.07, "levels": {"(−1/−2)": {"r²SCAN's_level_as_percent_of_HSE06's_gap": 80, "G₀W₀'s_level_above_its_valence_band_eV": 5.22, "as_percent_of_its_gap": 74, "steps": [{"from_charge": -1, "to_charge": -2, "G₀W₀'s_level_with_the_atoms_held_eV": 6.63, "r²SCAN's_relaxation_energy_eV": 1.41}]}, "(−2/−3)": {"r²SCAN's_level_as_percent_of_HSE06's_gap": 89, "G₀W₀'s_level_above_its_valence_band_eV": 5.79, "as_percent_of_its_gap": 82, "steps": [{"from_charge": -3, "to_charge": -2, "G₀W₀'s_level_with_the_atoms_held_eV": 4.52, "r²SCAN's_relaxation_energy_eV": 1.21, "change_in_a_larger_supercell_eV": 0.06}]}}}}, "HSE06": {"method": {"name": "HSE06 supercell at one k-point, with the atoms relaxed from where r²SCAN left them after a search in PBEsol, and also from where the other hybrid did, and corrected for its size, with r²SCAN's changes of energy in a larger supercell of 168 atoms", "program": "Our DFT code, after the semilocal runs in VASP 6.6.1, with our own scripts for the search, the relaxations and the size correction", "known_error": "As it's run here, 19 levels of single donors were 0.10 eV from measured ones on average, or 32% of their mean depth. It gave no value for 1 more, which may be the harder ones. The tests of the method as it's run here weren't blind: the calculation, and our rules for which values count, were refined after results on those cases had been seen, though nothing was fitted to them. With an earlier build of VASP, no larger supercell and the atoms held, a blind test missed our pass mark on 20 donors, whose depths were 0.13 eV from measured ones on average (59% of the mean depth). It usually binds a localised hole less deeply than the study in r²SCAN does."}, "values": {"host_band_gap_eV": 5.78, "stable_charges": null, "transition_levels": [{"charges": "+1/0", "above_valence_band_eV": null, "below_conduction_band_eV": null}, {"charges": "0/-1", "above_valence_band_eV": 2.24, "below_conduction_band_eV": 3.54}, {"charges": "-1/-2", "above_valence_band_eV": 4.69, "below_conduction_band_eV": 1.09}, {"charges": "-2/-3", "above_valence_band_eV": 5.09, "below_conduction_band_eV": 0.7}], "capture_of_a_carrier": {"charge_before": 0, "captures": "electron", "zero_phonon_line_eV": 3.54, "relaxation_energy_eV": 0.71, "mean_phonon_energy_meV": 92, "huang_rhys_factor": 7.7, "classical_barrier_to_nonradiative_capture_eV": 2.83, "emission_peak_if_radiative_eV": 2.83, "emission_width_at_300_K_eV": 0.62}}}, "DD-RSH-CAM": {"method": {"name": "DD-RSH-CAM supercell at one k-point, with the atoms relaxed from where r²SCAN left them after a search in PBEsol, and also from where the other hybrid did, and corrected for its size, with r²SCAN's changes of energy in a larger supercell of 168 atoms", "program": "Our DFT code, after the semilocal runs in VASP 6.6.1, with our own scripts for the search, the relaxations and the size correction", "known_error": "As it's run here, 20 levels of single donors were 0.15 eV from measured ones on average, or 50% of their mean depth, and mostly too deep. The tests of the method as it's run here weren't blind: the calculation, and our rules for which values count, were refined after results on those cases had been seen, though nothing was fitted to them. With an earlier build of VASP, no larger supercell and the atoms held, a blind test missed our pass mark on 17 donors, whose depths were 0.19 eV from measured ones on average (79% of the mean depth). Localised holes have come out over 1 eV too deep, which for Li in MgO is over 150% of the measured depth."}, "values": {"host_band_gap_eV": 7.46, "stable_charges": null, "transition_levels": [{"charges": "+1/0", "above_valence_band_eV": null, "below_conduction_band_eV": null}, {"charges": "0/-1", "above_valence_band_eV": 3.38, "below_conduction_band_eV": 4.08}, {"charges": "-1/-2", "above_valence_band_eV": 5.85, "below_conduction_band_eV": 1.61}, {"charges": "-2/-3", "above_valence_band_eV": 6.02, "below_conduction_band_eV": 1.44}], "capture_of_a_carrier": {"charge_before": 0, "captures": "electron", "zero_phonon_line_eV": 4.08, "relaxation_energy_eV": 0.75, "mean_phonon_energy_meV": 95, "huang_rhys_factor": 7.9, "classical_barrier_to_nonradiative_capture_eV": 3.68, "emission_peak_if_radiative_eV": 3.33, "emission_width_at_300_K_eV": 0.65}}}}, "agreement": "This defect has no settled list of stable charges in HSE06 or DD-RSH-CAM, so the functionals aren't compared on those, or on whether it has donor or acceptor levels. Of the levels that can be compared, (−2/−3) differs most: r²SCAN, HSE06 and DD-RSH-CAM put it 89%, 88% and 81% of the way up their gaps, and differ by 8% of the gap. Levels that aren't settled in HSE06 and DD-RSH-CAM are left out of this comparison, and may differ more. These results aren't independent: the hybrids start from r²SCAN's structures and spins, or from each other's, and try no other charge, and r²SCAN takes HSE06's band edges.", "formation_energy_from_the_elements_in_mid_gap": {"about": "The guest comes from its element at 0 K, and any atom that it replaces returns to its own, so no compound limits their chemical potentials. The Fermi level is in the middle of HSE06's gap, and each method has its own lowest charge there. The elements have r²SCAN's structures and magnetic orders in each method, but for weak moments and moves worth under 0.05 eV, and any change that r²SCAN found in a larger supercell is added in each. Unless it's noted otherwise, the r²SCAN and rev-vdW-DF2 values are VASP's, shifted by our DFT code's difference from it on single points in r²SCAN. The HSE06 value comes from the same code and supercells as its levels, with no dispersion forces. The rev-vdW-DF2 value comes from single points in VASP on r²SCAN's structures and spins, at each charge within 0.5 eV of the lowest in r²SCAN. HSE06's and rev-vdW-DF2's formation energies haven't been checked against measurements.", "r²SCAN": {"program": "VASP, shifted towards our DFT code", "charge": -1, "energy_eV": 3.83}, "HSE06": {"no_value": "It isn't settled in this method."}, "rev-vdW-DF2": {"program": "VASP, shifted towards our DFT code", "charge": -1, "energy_eV": 3.55}, "agreement": {"on_the_sign": "they agree", "spread_eV": 0.28, "spread_as_percent_of_the_mean_size": 8}}, "explaining_quantities": {"about": "These are for the first supercell, and the charges that came out stable, except those whose energy is only an estimate. Each functional relaxes from the last one's structure, and stops once it's predicted to gain under 8 meV more (16 in r²SCAN, after its first step), so distances may be a few hundredths of an Å off its own minimum, or still the last one's. One k-point can split bonds that should be equal, by as much as 6% for a soft centre in a narrow gap, and so a splitting of that size doesn't show a real distortion. A guest's move off its site may be false too. Orbitals are Kohn–Sham ones at the supercell's one k-point, which misses the band edges, and count from that functional's own valence-band top with no correction for the cell's charge, so they aren't transition levels. The nearest atoms needn't all be bonded.", "host_band_edges_on_r²SCAN's_structure_with_the_mean_potentials_aligned": {"r²SCAN": {"valence_band_top_eV": 0.0, "conduction_band_bottom_eV": 4.94}, "HSE06": {"valence_band_top_eV": -0.61, "conduction_band_bottom_eV": 5.17}}, "host_static_permittivity_in_r²SCAN_principal_values": [5.0, 5.1, 8.9], "r²SCAN": {"moments_and_shares": "within VASP's atomic spheres", "nearest_atoms_of_the_replaced_atom_Å": {"N": [1.21, 1.21]}, "by_charge": {"+1": {"is_settled": false, "nearest_atoms_Å": {"N": [2.1, 2.12]}, "guest_off_its_site_Å": 1.58, "largest_move_of_a_host_atom_Å": 0.53, "the_cell's_moment_μB": 2, "moment_on_the_guest_μB": -0.06, "highest_filled_orbital": {"eV": -0.06, "percent_on_the_guest": 1}, "lowest_empty_orbital": {"eV": 1.39, "percent_on_the_guest": 6}}, "0": {"nearest_atoms_Å": {"N": [2.05, 2.05]}, "guest_off_its_site_Å": 1.2, "largest_move_of_a_host_atom_Å": 0.33, "percent_of_the_trapped_carrier_on_the_guest": 4}, "-1": {"nearest_atoms_Å": {"N": [2.03, 2.03]}, "guest_off_its_site_Å": 1.08, "largest_move_of_a_host_atom_Å": 0.41, "the_cell's_moment_μB": 0, "highest_filled_orbital": {"eV": 1.37, "percent_on_the_guest": 4}, "lowest_empty_orbital": {"eV": 4.08, "percent_on_the_guest": 62}}, "-2": {"nearest_atoms_Å": {"N": [2.09, 2.21]}, "guest_off_its_site_Å": 1.33, "largest_move_of_a_host_atom_Å": 1.44, "the_cell's_moment_μB": 1, "moment_on_the_guest_μB": 0.46, "highest_filled_orbital": {"eV": 2.98, "percent_on_the_guest": 64}, "lowest_empty_orbital": {"eV": 4.22, "percent_on_the_guest": 67}}, "-3": {"nearest_atoms_Å": {"N": [2.07, 2.25], "C": [2.45]}, "guest_off_its_site_Å": 1.02, "largest_move_of_a_host_atom_Å": 1.18, "the_cell's_moment_μB": 0, "highest_filled_orbital": {"eV": 2.54, "percent_on_the_guest": 30}, "lowest_empty_orbital": {"eV": 4.93, "percent_on_the_guest": 20}}}}, "HSE06": {"moments_and_shares": "Hirshfeld's and Voronoi's, in our DFT code", "nearest_atoms_of_the_replaced_atom_Å": {"N": [1.2, 1.2]}, "by_charge": {"+1": {"is_settled": false, "nearest_atoms_Å": {"N": [2.09, 2.1]}, "guest_off_its_site_Å": 1.58, "largest_move_of_a_host_atom_Å": 0.49, "the_cell's_moment_μB": 2, "moment_on_the_guest_μB": 0.05, "highest_filled_orbital": {"eV": -0.06, "percent_on_the_guest": 3}, "lowest_empty_orbital": {"eV": 2.36, "percent_on_the_guest": 3}}, "0": {"is_settled": false, "nearest_atoms_Å": {"N": [2.04, 2.04]}, "guest_off_its_site_Å": 1.17, "largest_move_of_a_host_atom_Å": 0.35, "the_cell's_moment_μB": 1, "moment_on_the_guest_μB": -0.18, "highest_filled_orbital": {"eV": 0.4, "percent_on_the_guest": 16}, "lowest_empty_orbital": {"eV": 2.53, "percent_on_the_guest": 2}}, "-1": {"is_settled": false, "nearest_atoms_Å": {"N": [1.99, 1.99]}, "guest_off_its_site_Å": 1.04, "largest_move_of_a_host_atom_Å": 0.39, "the_cell's_moment_μB": 0, "highest_filled_orbital": {"eV": 1.42, "percent_on_the_guest": 3}, "lowest_empty_orbital": {"eV": 5.05, "percent_on_the_guest": 44}}, "-2": {"is_settled": false, "nearest_atoms_Å": {"N": [2.05, 2.16]}, "guest_off_its_site_Å": 1.31, "largest_move_of_a_host_atom_Å": 1.42, "the_cell's_moment_μB": 1, "moment_on_the_guest_μB": 0.6, "highest_filled_orbital": {"eV": 3.33, "percent_on_the_guest": 51}, "lowest_empty_orbital": {"eV": 5.11, "percent_on_the_guest": 47}}, "-3": {"is_settled": false, "nearest_atoms_Å": {"N": [2.03, 2.22], "C": [2.39]}, "guest_off_its_site_Å": 1.04, "largest_move_of_a_host_atom_Å": 1.16, "the_cell's_moment_μB": 0, "highest_filled_orbital": {"eV": 2.67, "percent_on_the_guest": 20}, "lowest_empty_orbital": {"eV": 5.84, "percent_on_the_guest": 6}}}}, "DD-RSH-CAM": {"moments_and_shares": "Hirshfeld's and Voronoi's, in our DFT code", "nearest_atoms_of_the_replaced_atom_Å": {"N": [1.19, 1.19]}, "by_charge": {"+1": {"is_settled": false, "nearest_atoms_Å": {"N": [2.07, 2.07]}, "guest_off_its_site_Å": 1.57, "largest_move_of_a_host_atom_Å": 0.47, "the_cell's_moment_μB": 2, "moment_on_the_guest_μB": 0.04, "highest_filled_orbital": {"eV": -0.05, "percent_on_the_guest": 3}, "lowest_empty_orbital": {"eV": 4.24, "percent_on_the_guest": 25}}, "0": {"is_settled": false, "nearest_atoms_Å": {"N": [2.03, 2.03]}, "guest_off_its_site_Å": 1.14, "largest_move_of_a_host_atom_Å": 0.37, "the_cell's_moment_μB": 1, "moment_on_the_guest_μB": -0.29, "highest_filled_orbital": {"eV": 0.83, "percent_on_the_guest": 35}, "lowest_empty_orbital": {"eV": 4.56, "percent_on_the_guest": 3}}, "-1": {"is_settled": false, "nearest_atoms_Å": {"N": [1.98, 1.98]}, "guest_off_its_site_Å": 1.03, "largest_move_of_a_host_atom_Å": 0.4, "the_cell's_moment_μB": 0, "highest_filled_orbital": {"eV": 1.55, "percent_on_the_guest": 3}, "lowest_empty_orbital": {"eV": 6.56, "percent_on_the_guest": 45}}, "-2": {"is_settled": false, "nearest_atoms_Å": {"N": [2.03, 2.15]}, "guest_off_its_site_Å": 1.31, "largest_move_of_a_host_atom_Å": 1.37, "the_cell's_moment_μB": 1, "moment_on_the_guest_μB": 0.6, "highest_filled_orbital": {"eV": 3.64, "percent_on_the_guest": 53}, "lowest_empty_orbital": {"eV": 6.69, "percent_on_the_guest": 47}}, "-3": {"is_settled": false, "nearest_atoms_Å": {"N": [2.01, 2.19], "C": [2.37]}, "guest_off_its_site_Å": 1.04, "largest_move_of_a_host_atom_Å": 1.12, "the_cell's_moment_μB": 0, "highest_filled_orbital": {"eV": 2.93, "percent_on_the_guest": 22}, "lowest_empty_orbital": {"eV": 7.52, "percent_on_the_guest": 5}}}}}, "structure": {"host": {"relaxed_in": "r²SCAN", "relaxed_by": "our DFT code", "cell": {"a": 5.467, "b": 13.926, "c": 4.85}, "sites": [["Si", "8b", 0.097, 0.2023, 0], ["C", "4a", 0, 0, 0.0491], ["N", "8b", 0.0282, 0.0856, 0.0553], ["N", "8b", 0.1257, 0.228, 0.6543]], "starting_structure": "a calculated one from the Materials Project"}, "defect_in_r²SCAN": {"supercell_vectors_Å": [[10.935, 0.0, 0.0], [5.467, -6.963, -7.274], [5.467, 6.963, -7.274]], "the_16_nearest_atoms_from_the_guest_by_charge_Å": {"+1, not settled": [["N", -0.3, 1.34, -1.59], ["N", 0.36, -1.41, -1.54], ["N", 2.35, 1.02, 0.69], ["N", -2.43, -1.19, 0.79], ["C", -2.8, -0.03, 0.85], ["C", 2.83, -0.09, 0.81], ["C", 0.04, -0.06, 3.32], ["N", -3.01, 1.15, 0.93], ["Si", 0.52, 2.84, -1.83], ["N", 0.69, 3.08, 1.34], ["Si", -0.45, -2.9, -1.82], ["N", 3.14, -1.24, 0.92], ["N", -0.62, -3.18, 1.34], ["N", 0.18, 1.14, 3.32], ["N", -0.09, -1.26, 3.32], ["Si", 2.2, 2.75, 0.57]], "0": [["N", -0.23, -1.38, 1.49], ["N", 0.23, 1.39, 1.49], ["C", -2.83, -0.06, -1.27], ["C", 2.84, 0.05, -1.26], ["N", 2.64, 1.24, -1.17], ["N", -2.66, -1.26, -1.16], ["Si", -0.56, -2.96, 1.0], ["Si", 0.56, 2.96, 1.0], ["N", -2.92, 1.14, -1.27], ["N", 0.72, 3.25, -0.71], ["N", -0.72, -3.25, -0.71], ["N", 2.95, -1.15, -1.26], ["C", 0.0, -0.01, -3.62], ["N", 0.11, 1.2, -3.56], ["N", -0.1, -1.21, -3.58], ["Si", 2.23, 2.87, -1.45]], "-1": [["N", 0.14, 1.45, 1.42], ["N", -0.12, -1.45, 1.42], ["Si", 0.53, 2.94, 0.89], ["Si", -0.53, -2.94, 0.89], ["C", -2.84, -0.07, -1.4], ["C", 2.85, 0.05, -1.4], ["N", 2.67, 1.25, -1.32], ["N", -2.7, -1.27, -1.31], ["N", -2.93, 1.13, -1.41], ["N", -0.72, -3.26, -0.83], ["N", 0.73, 3.27, -0.83], ["N", 2.97, -1.15, -1.39], ["C", 0.0, -0.01, -3.75], ["N", 0.1, 1.2, -3.69], ["N", -0.1, -1.21, -3.72], ["Si", 2.23, 2.87, -1.58]], "-2": [["N", -0.1, -1.21, -1.71], ["N", 1.37, 1.6, -0.66], ["C", -2.83, -0.19, 1.18], ["N", -2.63, -1.39, 1.18], ["C", 2.92, -0.08, 1.35], ["Si", -0.49, -2.79, -1.63], ["N", 2.69, 1.09, 1.53], ["Si", 0.83, 2.98, -1.46], ["N", -3.03, 0.99, 1.26], ["Si", 2.14, 2.6, 0.65], ["C", 0.13, -0.15, 3.47], ["N", 0.72, 3.11, 1.63], ["N", 3.21, -1.27, 1.27], ["N", 0.12, 1.06, 3.54], ["N", 0.14, -1.36, 3.45], ["N", -0.64, -3.32, 1.6]], "-3": [["N", 0.98, -1.82, 0.02], ["N", 1.81, 1.22, 0.52], ["C", -1.46, -0.42, 1.93], ["Si", 1.56, 2.63, -0.36], ["N", -2.08, 0.63, 2.4], ["N", -1.63, -1.65, 2.32], ["Si", 0.35, -3.25, -0.42], ["C", -1.93, -0.56, -2.75], ["N", 0.14, 3.46, 0.29], ["N", -2.08, 0.64, -2.79], ["N", -2.54, 2.59, 0.31], ["N", -1.8, -1.76, -2.67], ["N", 1.59, 2.74, -2.09], ["Si", -2.4, 2.2, 2.02], ["Si", -1.39, 3.62, -0.46], ["N", -1.21, -3.71, 0.28]]}}}, "notes": {"on all the methods": ["Charges from +1 to −3 were calculated, in a supercell of 84 atoms whose images lie 10.9 Å apart. There, at one mean-value k-point, away from Γ, VASP relaxed 91 defect structures with PBEsol, and then, with r²SCAN, the best at each charge that the defect held. A relaxation stops, often at its first step in the second functional, once it is predicted to gain under 4 meV more in the first or 8 meV in the second (16 after its first step), and that gain is counted. One that runs out of steps may have up to 50 meV left. The size correction (after Kumagai and Oba) uses a static permittivity of 5.0 to 8.9 by axis. Of the structures in PBEsol, 60 began from random distortions, at charges of +1, 0, −1, −2 and −3. Where PBEsol left other forms near the best there, the lowest few were relaxed in r²SCAN too. Last, nine in PBEsol began from the best structure of a nearby charge. That stage, with its finds carried to nearby charges, lowered the first supercell's own state by 0.24 eV at +1.", "Spin–orbit coupling is left out, and could move a level in the 6p shell of Bi by half an eV or more, though hardly one in its 6s shell.", "Only the nearest neighbours are listed, so longer bonds may be left out.", "Every value leaves out spin–orbit coupling, which in r²SCAN hardly changes the host's gap.", "The host was relaxed with its symmetry kept. On a coarser k-mesh that both codes took, VASP's gap with the supercell's PAW files differs from our DFT code's in HSE06 by +0.001 eV (+0.0%), and in DD-RSH-CAM by +0.026 eV (+0.4%).", "DD-RSH-CAM's share of exact exchange comes from the electronic permittivity in r²SCAN, and wasn't made self-consistent. Fitted to the screening in the random-phase approximation on r²SCAN's bands, its inverse range is 1.31 Å⁻¹.", "The search can still miss a lower structure. In 91 settled defects of a random sample, twelve further random starting structures at each charge that they held lowered the least energy at some Fermi level by over 0.1 eV in 11, in r²SCAN's first supercell. The median of those falls was 0.4 eV (17% of the gap), and the largest 1.9 eV. Counting unstable charges too, 27 of 424 states fell by over 0.1 eV. This record's values include no such further random structures.", "At a charge of +1, the stage with random starts replaced the search's earlier state, for a gain of under 0.5 eV. That earlier state didn't go on to any larger supercell or hybrid, where it could be the lower. ", "To scale any error here, 0.1 eV is 1.7% of this crystal's gap in HSE06. The tests and other runs of ours that the methods' notes cite mostly used earlier builds of the programs."], "on r²SCAN": ["Aligned by the mean electrostatic potential, HSE06's valence-band top lies 0.61 eV below r²SCAN's, and its conduction-band bottom 0.23 eV above r²SCAN's, whose gap is 4.94 eV with the supercell's settings. Unless it is said below, a deep level stays put while those edges move, so its depth changes by that edge's shift.", "With r²SCAN, VASP also relaxed the states that are stable or nearly so in a larger supercell, of 168 atoms whose images lie 13.9 Å apart, and corrected them likewise. That changed their energies by +0.02 eV at +1, −0.03 eV at 0, −0.06 eV at 0 with the hole trapped, −0.02 eV at −1, −0.02 eV at −2 and +0.05 eV at −3. The results include those changes, while the structures and the relaxation that follows a capture are the first cell's. Any other charge takes the change of the nearest one that was repeated without a trapped carrier. Counting from the valence-band top, the first cell alone gave (+1/0) unsettled at 1.06 eV; (0/−1) at 2.51 eV; (−1/−2) at 4.63 eV; (−2/−3) at 5.08 eV.", "At the level (0/−1) the hole is localised on and around one N (one with 1 Bi and 1 Si neighbours). Its energy is taken from the orbital that it empties, in the distorted cell with that orbital filled, since r²SCAN would spread it out, and moves with the valence-band top from r²SCAN to HSE06.", "At a charge of +1, with two unpaired electrons and 77% of the atoms' spin on two N, it has 2 N at 2.11 Å, where C had 2 N at 1.20 Å, and lies 1.6 Å off the site. At a charge of −1, it has 2 N at 2.03 Å, where C had 2 N at 1.20 Å, and lies 1.1 Å off the site. At a charge of −2, with one unpaired electron and 70% of the atoms' spin on one Bi, it has 2 N at 2.09 to 2.21 Å, where C had 2 N at 1.20 Å, and lies 1.3 Å off the site, and one N atom has moved 1.4 Å away from the defect's site. At a charge of −3, it has 2 N at 2.07 to 2.25 Å and 1 C at 2.45 Å, where C had 2 N at 1.20 Å, and lies 1.0 Å off the site, and one N atom has moved 1.2 Å away from the defect's site. At a charge of 0 the defect has the localised hole. 41% of its orbital is on one N, with 40% on another N nearby. The first N's bond to Si, of 1.63 Å, lengthens by 0.05 Å, and its bond to Bi, of 2.03 Å, lengthens by 0.02 Å.", "By these energies the crystal can't form from N₂ at 1000 K and 1 bar (−1.03 eV for N), so, of the growths that its competing phases allow, the one that needs the least of that gas is taken, whether or not it is the best. These energies put the crystal 82 meV per atom above its competing phases of other formulas, so it is taken as level with them, which narrows the chemical potentials' range or fixes them.", "At a charge of 0 the defect can capture an electron from the conduction-band bottom, which frees 3.22 eV. The atoms then move, by 2.2 amu^½ Å in mass-weighted distance, and give 0.60 eV to phonons, so the emission peaks at 2.62 eV. Of that relaxation, 0.28 eV is the correction for the cell's size, mostly for the ions' polarisation beyond it. The motion and its forces are only those within the cell. By the forces that set off that motion, the phonons' mean energy is 90 meV, and so the Huang–Rhys factor is 6.7. That makes the band 0.55 eV wide at half its height in the cold, and 0.56 eV at 300 K. The two states' parabolas cross 2.9 eV up, which is the classical barrier to capture without light. Any error in HSE06's gap passes into these energies. Stiff modes rule the phonons' mean energy, so the Huang–Rhys factor is a lower bound. The electron is taken from its band's edge, though by this method it first traps itself in this crystal, by 1.38 eV, which would lower the zero-phonon line by as much. In our tests of an earlier version of this method in GaN, emission peaks were 0.15 to 0.9 eV too low, or 4 to 26% of its gap.", "At a charge of +1, but for the move of the valence-band top to HSE06's, holes are bound hardly more deeply than in the perfect crystal, if at all, and may lie on the host. So that charge isn't counted. By this method a hole also traps itself in the perfect crystal, by 0.30 eV, so no more than the rest of its depth binds it to the defect. Whether a charge more positive than 0 is stable isn't known, since that turns on an energy that this method can't give.", "These numbers aren't settled, and are only for information. With the Fermi level at the valence-band top, the formation energy came out at 3.17 eV at a charge of +1. Counted from the valence-band top, the runs put the level (+1/0) at 0.99 eV.", "With the Fermi level less than 0.28 eV below the conduction-band bottom its energy is below zero, so it would form until it had pushed the Fermi level back. No growth is in equilibrium with so unstable a crystal. ", "The supercell's shape and volume were held, and the strain around this Bi reaches its images, so the formation energies may be too high or too low.", "The size correction reaches 1.7 eV in the first supercell, so the energy at a charge of −3 is less sure. By this method, the last electron at a charge of −2 and −3 is bound hardly more deeply, if at all, than one that traps itself in the perfect crystal, which gains 1.38 eV with its self-interaction avoided. So it may belong or pass to the host, and those charges may not be stable. HSE06 often makes so wide a gap too narrow, by a few tenths of an eV or, in the widest, by over 2 eV, so levels may lie further from one edge or both than is given, and one just inside the true gap may be missed. The edges' error also passes into the formation energies of charged states, and of those with a shallow or localised carrier.", "The chemical potentials rest on energies at 0 K in r²SCAN, by our DFT code, of the elements, the host and any competing phases, each relaxed within its symmetry and searched for lower magnetic states in small cells. Those phases were picked from lists of known and predicted crystals by earlier calculations and learned potentials' estimates, so one may have been missed. Unmeasured cells that seem to be only the host with a little of the guest weren't counted."], "on HSE06": ["Our DFT code then relaxed the perfect cell and seven of the defect's structures in HSE06, on the same lattice. The perfect cell's atoms moved by up to 0.01 Å, which gained 0.07 eV, and the defect's structures were given the same moves beforehand. The valence-band top and the gap of 5.78 eV are HSE06's by our DFT code for the crystal's own cell, whose atoms were relaxed likewise, but on a k-mesh and with its symmetry kept. That widened the gap by 0.01 eV.", "The study in r²SCAN has these doubts. At a charge of +1, but for the move of the valence-band top to HSE06's, holes are bound hardly more deeply than in the perfect crystal, if at all, and may lie on the host. So that charge isn't counted. By this method a hole also traps itself in the perfect crystal, by 0.30 eV, so no more than the rest of its depth binds it to the defect. Whether a charge more positive than 0 is stable isn't known, since that turns on an energy that this method can't give. The hybrid started only from its structures and what those became in the other hybrid, so a level beside a charge of +1 isn't settled here either.", "At each structure's end our DFT code searched for a lower electronic state, with the net spin free. The atoms were held in that search, so it can miss a state that is lower only once they have moved. For the states that count it found none more than 0.03 eV lower.", "At a charge of −3 the defect was also relaxed from the structure and spin that it has in DD-RSH-CAM, which gave no clearly lower state that it holds tightly.", "With r²SCAN, VASP also relaxed the states that are stable or nearly so in a larger supercell, of 168 atoms whose images lie 13.9 Å apart, and corrected them likewise. That changed their energies by +0.02 eV at +1, −0.06 eV at 0, −0.02 eV at −1, −0.02 eV at −2 and +0.05 eV at −3. HSE06 wasn't run in that cell, and its energies at those charges are given the same changes. Any other charge takes the change of the nearest one that was repeated without a trapped carrier. Where its own hole is spread and not trapped, that state takes the change of the one without it.", "As the Fermi level rises through the gap, the defect's charge seems to go from +1 to 0, then −1, then −2, then −3. (+1/0) isn't settled, and came out 1.02 eV above the valence-band top and 4.76 eV below the conduction-band bottom. (0/−1) lies 2.24 eV above the valence-band top and 3.54 eV below the conduction-band bottom. (−1/−2) lies 4.69 eV above the valence-band top and 1.09 eV below the conduction-band bottom. (−2/−3) lies 5.09 eV above the valence-band top and 0.70 eV below the conduction-band bottom.", "Counting from the valence-band top, the study from r²SCAN's energies, in HSE06's gap of 5.77 eV on r²SCAN's structure, has (+1/0) unsettled at 0.99 eV; (0/−1) at 2.55 eV; (−1/−2) at 4.63 eV; (−2/−3) at 5.14 eV. That study's energy at a charge of 0 isn't plain r²SCAN's, whose self-interaction tends to spread a carrier. The trapped hole's energy is taken from its orbital, as calculated in the same structure without that carrier. Not all of that study's levels are settled.", "At a charge of +1, with two unpaired electrons and 79% of the atoms' spin on two N, it has 2 N at 2.09 Å, where C had 2 N at 1.20 Å, and lies 1.6 Å off the site. At a charge of 0, with one unpaired electron and 70% of the atoms' spin on two N, it has 2 N at 2.04 Å, where C had 2 N at 1.20 Å, and lies 1.2 Å off the site. At a charge of −1, it has 2 N at 1.99 Å, where C had 2 N at 1.20 Å, and lies 1.0 Å off the site. At a charge of −2, with one unpaired electron and 60% of the atoms' spin on one Bi, it has 2 N at 2.05 to 2.16 Å, where C had 2 N at 1.20 Å, and lies 1.3 Å off the site, and one N atom has moved 1.4 Å away from the defect's site. At a charge of −3, it has 2 N at 2.03 to 2.22 Å and 1 C at 2.39 Å, where C had 2 N at 1.20 Å, and lies 1.0 Å off the site, and one N atom has moved 1.2 Å away from the defect's site.", "The defect's own relaxation in HSE06 gained 0.02 eV at +1, 0.02 eV at 0, 0.04 eV at −1, 0.05 eV at −2 and 0.05 eV at −3. With self-interaction taken out, the study in r²SCAN traps a hole 2.55 eV from the valence-band top, at a charge of 0. Methods can differ by half an eV or more on such a carrier, even on one structure.", "At a charge of 0 the defect can capture an electron from the conduction-band bottom, which frees 3.54 eV. The atoms then move, by 2.2 amu^½ Å in mass-weighted distance, and give 0.71 eV to phonons, so the emission peaks at 2.83 eV. Of that relaxation, 0.28 eV is the correction for the cell's size, mostly for the ions' polarisation beyond it. The motion and its forces are only those within the cell. By the forces that set off that motion, the phonons' mean energy is 92 meV, and so the Huang–Rhys factor is 7.7. That makes the band 0.60 eV wide at half its height in the cold, and 0.62 eV at 300 K. The two states' parabolas cross 2.8 eV up, which is the classical barrier to capture without light. Any error in HSE06's gap passes into these energies. Stiff modes rule the phonons' mean energy, so the Huang–Rhys factor is a lower bound. This hybrid's light, as it's calculated here, wasn't checked against measurement.", "In the study in r²SCAN, the last electron at a charge of −2 and −3 is bound hardly more deeply, if at all, than one that traps itself in the perfect crystal, which gains 1.38 eV with its self-interaction avoided. So it may belong or pass to the host, and those charges may not be stable. HSE06 often makes so wide a gap too narrow, by a few tenths of an eV or, in the widest, by over 2 eV, so levels may lie further from one edge or both than is given, and one just inside the true gap may be missed.", "The search can miss holes that are trapped on separate anions, and the hybrid was given a further start for them only where its notes say so, on one choice of atoms. So a state with several holes may lie lower than any here, by some tenths of an eV or more, which would move or add levels on the valence band's side."], "on DD-RSH-CAM": ["Our DFT code then relaxed the perfect cell and seven of the defect's structures in DD-RSH-CAM, on the same lattice. The perfect cell's atoms moved by up to 0.05 Å, which gained 0.36 eV, and the defect's structures were given the same moves beforehand. The valence-band top and the gap of 7.46 eV are DD-RSH-CAM's by our DFT code for the crystal's own cell, whose atoms were relaxed likewise, but on a k-mesh and with its symmetry kept. That widened the gap by 0.04 eV. DD-RSH-CAM's share of exact exchange falls from 100% at short range to 30% at long range, which is the inverse of the crystal's electronic permittivity, and is half way between at 0.4 Å.", "The study in r²SCAN has these doubts. At a charge of +1, but for the move of the valence-band top to HSE06's, holes are bound hardly more deeply than in the perfect crystal, if at all, and may lie on the host. So that charge isn't counted. By this method a hole also traps itself in the perfect crystal, by 0.30 eV, so no more than the rest of its depth binds it to the defect. Whether a charge more positive than 0 is stable isn't known, since that turns on an energy that this method can't give. The hybrid started only from its structures and what those became in the other hybrid, so a level beside a charge of +1 isn't settled here either.", "At each structure's end our DFT code searched for a lower electronic state, with the net spin free. The atoms were held in that search, so it can miss a state that is lower only once they have moved. For the states that count it found none more than 0.03 eV lower.", "At a charge of −3 the defect was also relaxed from the structure and spin that it has in HSE06, which gave no clearly lower state that it holds tightly.", "With r²SCAN, VASP also relaxed the states that are stable or nearly so in a larger supercell, of 168 atoms whose images lie 13.9 Å apart, and corrected them likewise. That changed their energies by +0.02 eV at +1, −0.06 eV at 0, −0.02 eV at −1, −0.02 eV at −2 and +0.05 eV at −3. DD-RSH-CAM wasn't run in that cell, and its energies at those charges are given the same changes. Any other charge takes the change of the nearest one that was repeated without a trapped carrier. Where its own hole is spread and not trapped, that state takes the change of the one without it.", "As the Fermi level rises through the gap, the defect's charge seems to go from +1 to 0, then −1, then −2, then −3. (+1/0) isn't settled, and came out 1.96 eV above the valence-band top and 5.49 eV below the conduction-band bottom. (0/−1) lies 3.38 eV above the valence-band top and 4.08 eV below the conduction-band bottom. (−1/−2) lies 5.85 eV above the valence-band top and 1.61 eV below the conduction-band bottom. (−2/−3) lies 6.02 eV above the valence-band top and 1.44 eV below the conduction-band bottom.", "Counting from the valence-band top, the study from r²SCAN's energies, in HSE06's gap of 5.8 eV, has (+1/0) unsettled at 0.99 eV; (0/−1) at 2.55 eV; (−1/−2) at 4.63 eV; (−2/−3) at 5.14 eV. That puts (0/−1) 3.22 eV, (−1/−2) 1.14 eV and (−2/−3) 0.63 eV below HSE06's conduction-band bottom. That study's energy at a charge of 0 isn't plain r²SCAN's, whose self-interaction tends to spread a carrier. The trapped hole's energy is taken from its orbital, as calculated in the same structure without that carrier. Not all of that study's levels are settled.", "At a charge of +1, with two unpaired electrons and 82% of the atoms' spin on two N, it has 2 N at 2.07 Å, where C had 2 N at 1.19 Å, and lies 1.6 Å off the site. At a charge of 0, with one unpaired electron and 84% of the atoms' spin on two N and one Bi, it has 2 N at 2.03 Å, where C had 2 N at 1.19 Å, and lies 1.1 Å off the site. At a charge of −1, it has 2 N at 1.98 Å, where C had 2 N at 1.19 Å, and lies 1.0 Å off the site. At a charge of −2, with one unpaired electron and 60% of the atoms' spin on one Bi, it has 2 N at 2.03 to 2.15 Å, where C had 2 N at 1.19 Å, and lies 1.3 Å off the site, and one N atom has moved 1.4 Å away from the defect's site. At a charge of −3, it has 2 N at 2.01 to 2.19 Å and 1 C at 2.37 Å, where C had 2 N at 1.19 Å, and lies 1.0 Å off the site, and one N atom has moved 1.1 Å away from the defect's site.", "The defect's own relaxation in DD-RSH-CAM gained 0.14 eV at +1, 0.12 eV at 0, 0.15 eV at −1, 0.27 eV at −2 and 0.26 eV at −3. With self-interaction taken out, the study in r²SCAN traps a hole 2.55 eV from the valence-band top, at a charge of 0. Methods can differ by half an eV or more on such a carrier, even on one structure.", "At a charge of 0 the defect can capture an electron from the conduction-band bottom, which frees 4.08 eV. The atoms then move, by 1.9 amu^½ Å in mass-weighted distance, and give 0.75 eV to phonons, so the emission peaks at 3.33 eV. Of that relaxation, 0.28 eV is the correction for the cell's size, mostly for the ions' polarisation beyond it. The motion and its forces are only those within the cell. By the forces that set off that motion, the phonons' mean energy is 95 meV, and so the Huang–Rhys factor is 7.9. That makes the band 0.63 eV wide at half its height in the cold, and 0.65 eV at 300 K. The two states' parabolas cross 3.7 eV up, which is the classical barrier to capture without light. Any error in DD-RSH-CAM's gap passes into these energies. Stiff modes rule the phonons' mean energy, so the Huang–Rhys factor is a lower bound. This hybrid's light, as it's calculated here, wasn't checked against measurement.", "The charge −2 is stable by only 0.08 eV, which is within this method's error, so it may not be stable at all. In the study in r²SCAN, the last electron at a charge of −2 and −3 is bound hardly more deeply, if at all, than one that traps itself in the perfect crystal, which gains 1.38 eV with its self-interaction avoided. So it may belong or pass to the host, and those charges may not be stable.", "The search can miss holes that are trapped on separate anions, and the hybrid was given a further start for them only where its notes say so, on one choice of atoms. So a state with several holes may lie lower than any here, by some tenths of an eV or more, which would move or add levels on the valence band's side."]}, "run_times": ["HSE06 single point, with a search for lower states, in our DFT code, 2 runs (84 atoms): 113 to 262 s each on 8 vCPUs (AMD EPYC, Intel Xeon).", "HSE06 relaxation, with a search for lower states, in our DFT code, 8 runs (84 atoms): 236 to 1,174 s each on 8 vCPUs (AMD EPYC, Intel Xeon).", "HSE06 band edges of the host in our DFT code (14 atoms): 15 s on 16 vCPUs (AMD EPYC).", "HSE06 relaxation of the host's own cell in our DFT code (14 atoms): 46 s on 8 vCPUs (Intel Xeon).", "HSE06 band edges of the host in our DFT code (14 atoms): 40 s on 8 vCPUs (AMD EPYC).", "DD-RSH-CAM single point, with a search for lower states, in our DFT code, 2 runs (84 atoms): 283 to 397 s each on 8 vCPUs (AMD EPYC, Intel Xeon).", "DD-RSH-CAM relaxation, with a search for lower states, in our DFT code, 9 runs (84 atoms): 471 to 4,977 s each on 8 vCPUs (AMD EPYC, Intel Xeon).", "DD-RSH-CAM band edges of the host in our DFT code (14 atoms): 22 s on 16 vCPUs (AMD EPYC).", "DD-RSH-CAM relaxation of the host's own cell in our DFT code (14 atoms): 86 s on 8 vCPUs (AMD EPYC).", "DD-RSH-CAM band edges of the host in our DFT code (14 atoms): 120 s on 8 vCPUs (Intel Xeon).", "HSE06 single point of a reference in our DFT code, 2 runs (2 to 4 atoms): 26 to 55 s each on 8 vCPUs (AMD EPYC, Intel Xeon).", "r²SCAN single point, with a search for lower states, in our DFT code, 6 runs (84 atoms): 35 to 227 s each on 8 vCPUs (AMD EPYC, Intel Xeon).", "r²SCAN single point of a reference in our DFT code, 2 runs (2 to 4 atoms): 4 to 7 s each on 8 vCPUs (AMD EPYC).", "G₀W₀ of the host in our DFT code (14 atoms): 20 s on 16 vCPUs (Intel Xeon).", "G₀W₀ of a doped supercell in our DFT code, 2 runs (84 atoms): 57 s each on 16 vCPUs (AMD EPYC)."]}